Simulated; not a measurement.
{"material": "amorphous SiO₂/largely crystalline HfO₂ with an oxide layer of 50% Dy and 50% W", "family": "dipole layers between amorphous silica and largely crystalline hafnia", "design": {"dopant": "Dy", "codopant": "W", "share": 50}, "added_cations_1e14_per_cm2": {"Dy": 3.63, "W": 3.63}, "method": "Learned potentials made this structure. NEP89 quenched the two films, and PET-MAD relaxed them, and then, with every mass set to 25 u, melted the middle of the stack at 5000 K, held it at 3200 K for 4.5 ps, cooled it to 1400 K in 9 ps and then to 100 K, and relaxed it. r²SCAN in our DFT code at 500 eV (PAW, Γ point, dipole correction) then relaxed it for up to 12 steps, towards 0.12 eV/Å. Atoms tagged 0 stayed where the potentials put them, and those tagged 2 moved as one body. The undoped stacks' and crystalline oxides' values were calculated beforehand in our DFT code, with the same PAW files. A threshold shift is the vacuum step of a blank, which is the same stack with a layer of HfO₂, less this stack's. The learned potential is poor for open 4f shells, so it melted Y in place of Dy, and only the DFT relaxation tells the two apart. There Dy is trivalent, with its 4f electrons held in the core, so their levels are left out of the gap.", "check_against_measurements": "This method missed its check: for six elements, differences between mean shifts were 0.32 V off, where 0.25 was allowed and predicting no change gives 0.44. That supports a large change's direction, and not its size. The other quantities are unchecked. Measured with Dy alone, in other stacks: about −0.25 V from a 1 nm cap, of which an unknown share reached the interface (Van Elshocht et al., Journal of Vacuum Science and Technology B 27, 209, 2009). No measured shift was compared for W.", "limits": "There is no silicon channel, gate metal or fixed charge, and the layer was put at the interface by hand. The potentials have no explicit long-range electrostatics. PET-MAD's energies favour large dipoles more than r²SCAN's do, so it probably exaggerates differences between layers. The slab's free faces can set its gap. The melt's height is fixed by an assumed volume for each oxide, which the added thickness mostly repeats.", "note": "This is one small glass. Its step scatters from glass to glass by 0.6 to 1.2 V, depending on the layer, so only the mean of many is a prediction. A state's shares are as our DFT code divides it among the atoms, and another division would give other shares.", "caution": "Some of these results are doubtful; see the notes after them.", "zero_of_the_shifts": "The blank only adds HfO₂ to HfO₂, which should shift nothing, yet its vacuum step lies 0.26 ± 0.05 V from that of the stack with no layer, for an unknown cause. So the zero of these shifts is unsure by about that much, and those from the blank were mostly more negative than the measured ones.", "threshold_shift_of_all_cells_V": {"mean": -0.297, "standard_error": 0.073, "cells": 128, "mean_from_the_stack_with_no_layer": -0.032}, "r2SCAN": {"vacuum_step_hafnia_less_silica_eV": -2.889, "slab_gap_eV": 1.807, "highest_filled_state_shares": {"O": 0.95, "Si": 0.03, "Hf": 0.0, "W": 0.0, "Dy": 0.01}, "lowest_empty_state_shares": {"O": 0.37, "Si": 0.0, "Hf": 0.07, "W": 0.56, "Dy": 0.0}, "threshold_shift_V": 1.613, "largest_force_left_eV_per_angstrom": 0.084, "dopants": {"Dy": {"effective_coordination_number": 4.49, "oxygen_bond_angstrom": 2.212, "share_of_its_oxygens_on_Si": 0.56, "share_of_its_oxygens_on_Hf": 0.28}, "W": {"effective_coordination_number": 4.95, "oxygen_bond_angstrom": 1.865, "share_of_its_oxygens_on_Si": 0.19, "share_of_its_oxygens_on_Hf": 0.57}}, "Si_O_Si_bridges": 42, "oxygens_on_one_Si": 12, "O_O_bonds": 0}, "structure_from_the_learned_potentials": {"cell_angstrom": [10.5, 10.5, 30.0], "elements": "O O O O O O Si O Si Si Si O O O O O Si Si Si O O O O O O Si Si Si O O O Si O O O O Si O O O O Si O O O O Si Si O O Si Si O O Si O O O O O Si Si Si Si O O O Si O O O Si O O Hf O O Hf Hf Hf O O O Hf O O O O Hf O O O Hf O O Hf O O O O Hf O Hf O O Hf O O O O O O Hf Hf Hf O Hf Hf O O O Hf Hf O Hf O O O Hf O Hf O O O O O O O O Hf Hf O O Hf O O W Dy O O Dy O O O O O W O O O O Dy O W Dy W O O O O", "tags": "01000110010010111010110110011101111010000110111101110000110000011010101022221112112112212212212122211122122221112211111112221112121121212122221111111111111111111111111111", "positions_angstrom": [[2.609, 7.785, 8.227], [7.541, 5.92, 14.705], [5.663, 5.964, 8.444], [4.306, 8.141, 6.279], [8.296, 1.01, 6.115], [6.737, 6.765, 12.231], [8.764, 3.288, 11.078], [8.242, 5.737, 7.439], [5.286, 4.387, 8.378], [10.458, 6.53, 13.123], [10.488, 8.053, 6.393], [6.395, 3.799, 7.368], [3.24, 1.781, 12.112], [2.153, 3.563, 5.659], [5.309, 3.757, 9.823], [1.288, 9.839, 9.272], [2.105, 8.137, 11.944], [8.825, 5.439, 5.952], [1.302, 8.236, 9.041], [3.838, 4.085, 7.716], [4.704, 0.7, 10.36], [1.429, 7.639, 10.548], [0.274, 1.742, 5.949], [9.859, 2.943, 12.172], [7.707, 0.041, 12.543], [6.728, 1.001, 6.446], [0.624, 3.317, 6.193], [6.389, 0.659, 13.303], [7.771, 6.759, 9.776], [9.466, 3.71, 9.669], [6.477, 1.127, 8.073], [5.774, 0.191, 9.224], [0.86, 5.272, 13.025], [7.05, 10.096, 10.044], [5.053, 6.087, 14.079], [6.797, 8.0, 7.463], [0.542, 3.461, 9.33], [1.538, 8.068, 5.875], [9.853, 0.628, 8.143], [2.889, 5.972, 6.204], [6.051, 10.086, 6.022], [3.501, 5.896, 13.597], [2.756, 9.622, 11.761], [4.785, 4.361, 5.299], [3.198, 7.138, 12.56], [0.892, 1.884, 9.789], [3.867, 0.335, 11.765], [0.173, 0.472, 9.503], [9.567, 6.902, 5.655], [7.799, 1.994, 10.765], [8.085, 0.41, 11.003], [7.914, 6.174, 11.284], [9.976, 4.324, 5.623], [4.895, 9.647, 8.343], [7.15, 6.618, 8.256], [6.222, 2.207, 5.462], [2.647, 5.935, 14.956], [1.546, 4.261, 10.255], [7.487, 4.775, 5.19], [0.604, 3.731, 7.747], [3.409, 4.463, 6.182], [5.507, 8.925, 7.025], [6.265, 3.812, 5.748], [6.455, 6.798, 13.825], [6.227, 2.218, 13.149], [0.049, 7.833, 8.044], [7.742, 4.549, 11.403], [2.859, 7.511, 6.643], [9.301, 6.648, 11.995], [9.984, 9.557, 6.044], [9.632, 0.034, 10.679], [9.77, 0.587, 6.536], [8.899, 3.634, 22.796], [1.906, 8.885, 22.803], [7.15, 10.298, 23.282], [3.65, 1.239, 24.81], [0.101, 4.77, 21.106], [3.735, 2.128, 18.367], [1.892, 3.488, 20.62], [5.401, 2.386, 24.384], [1.734, 2.2, 18.925], [7.181, 4.856, 21.155], [3.655, 8.93, 24.761], [8.958, 8.676, 20.664], [3.27, 0.747, 16.901], [1.903, 6.163, 22.994], [7.152, 6.489, 24.806], [0.309, 7.545, 20.52], [7.151, 5.048, 23.28], [1.902, 3.635, 22.799], [0.233, 2.237, 20.919], [5.404, 3.632, 22.797], [3.651, 10.298, 23.285], [5.687, 2.013, 18.932], [8.901, 8.883, 22.8], [0.224, 0.781, 19.397], [0.153, 6.489, 24.808], [5.4, 0.911, 22.996], [7.152, 1.24, 24.806], [7.213, 2.222, 20.964], [10.428, 5.957, 19.353], [9.049, 9.98, 19.21], [8.9, 2.386, 24.381], [3.653, 3.68, 24.755], [0.163, 0.744, 17.216], [1.904, 7.634, 24.386], [1.902, 0.912, 22.995], [0.151, 1.24, 24.808], [3.653, 6.487, 24.806], [3.662, 4.028, 17.836], [1.706, 2.764, 15.935], [3.712, 4.799, 21.052], [0.152, 10.3, 23.284], [3.652, 5.048, 23.28], [7.333, 0.798, 19.303], [4.689, 9.681, 18.941], [5.518, 3.307, 20.688], [3.9, 5.808, 19.19], [8.741, 4.766, 19.311], [0.192, 10.035, 21.146], [3.693, 2.392, 20.441], [5.402, 7.635, 24.382], [1.902, 2.386, 24.384], [0.151, 8.931, 24.759], [5.217, 8.729, 20.575], [3.647, 9.92, 21.263], [7.044, 9.954, 20.891], [8.902, 0.91, 22.993], [1.992, 8.8, 20.728], [5.4, 8.883, 22.797], [3.375, 8.996, 17.535], [5.15, 8.756, 16.485], [5.402, 6.16, 22.991], [8.975, 1.969, 19.123], [7.149, 8.931, 24.756], [1.813, 9.759, 18.995], [7.152, 3.682, 24.758], [5.76, 4.744, 19.238], [0.149, 3.682, 24.755], [0.151, 5.05, 23.281], [8.902, 7.635, 24.385], [8.902, 6.162, 22.994], [7.129, 7.378, 20.977], [8.962, 3.296, 20.721], [0.812, 0.491, 14.536], [1.823, 9.326, 16.206], [6.788, 9.39, 15.994], [0.036, 8.887, 15.113], [6.669, 0.341, 14.905], [3.498, 7.454, 20.452], [1.489, 3.387, 12.185], [10.415, 6.086, 17.244], [8.712, 7.221, 19.217], [6.576, 8.289, 14.393], [6.984, 10.414, 17.493], [8.489, 8.677, 16.112], [7.178, 6.092, 19.605], [9.952, 6.758, 14.702], [1.778, 5.076, 19.194], [7.561, 5.98, 17.462], [3.063, 6.998, 17.751], [1.956, 5.022, 16.648], [5.648, 7.113, 19.098], [8.756, 5.774, 16.125], [5.004, 3.287, 11.805], [1.509, 0.985, 16.099], [5.025, 10.38, 12.831], [3.476, 4.484, 12.804], [0.804, 8.037, 13.034], [9.097, 4.119, 16.033]]}, "structure_after_r2SCAN": {"cell_angstrom": [10.5, 10.5, 30.0], "elements": "O O O O O O Si O Si Si Si O O O O O Si Si Si O O O O O O Si Si Si O O O Si O O O O Si O O O O Si O O O O Si Si O O Si Si O O Si O O O O O Si Si Si Si O O O Si O O O Si O O Hf O O Hf Hf Hf O O O Hf O O O O Hf O O O Hf O O Hf O O O O Hf O Hf O O Hf O O O O O O Hf Hf Hf O Hf Hf O O O Hf Hf O Hf O O O Hf O Hf O O O O O O O O Hf Hf O O Hf O O W Dy O O Dy O O O O O W O O O O Dy O W Dy W O O O O", "tags": "01000110010010111010110110011101111010000110111101110000110000011010101022221112112112212212212122211122122221112211111112221112121121212122221111111111111111111111111111", "positions_angstrom": [[2.609, 7.785, 8.227], [7.484, 6.168, 14.605], [5.663, 5.964, 8.444], [4.306, 8.141, 6.279], [8.296, 1.01, 6.115], [6.601, 6.843, 12.155], [8.795, 3.421, 11.088], [8.242, 5.737, 7.439], [5.286, 4.387, 8.378], [10.406, 6.775, 13.044], [10.488, 8.053, 6.393], [6.395, 3.799, 7.368], [3.295, 2.042, 12.078], [2.153, 3.563, 5.659], [5.331, 3.756, 9.823], [1.309, 9.901, 9.218], [2.07, 8.388, 11.896], [8.825, 5.439, 5.952], [1.304, 8.292, 9.005], [3.838, 4.085, 7.716], [4.618, 0.775, 10.266], [1.426, 7.768, 10.543], [0.274, 1.742, 5.949], [9.866, 3.104, 12.215], [7.725, 0.234, 12.533], [6.728, 1.001, 6.446], [0.624, 3.317, 6.193], [6.384, 0.893, 13.206], [7.76, 6.827, 9.76], [9.521, 3.89, 9.711], [6.477, 1.127, 8.073], [5.737, 0.227, 9.212], [0.812, 5.524, 12.935], [7.0, 10.191, 10.098], [4.972, 6.43, 14.14], [6.797, 8.0, 7.463], [0.566, 3.522, 9.337], [1.538, 8.068, 5.875], [9.853, 0.628, 8.143], [2.889, 5.972, 6.204], [6.051, 10.086, 6.022], [3.441, 6.207, 13.602], [2.682, 9.891, 11.756], [4.785, 4.361, 5.299], [3.177, 7.433, 12.549], [0.838, 1.939, 9.812], [3.846, 0.567, 11.7], [0.175, 0.509, 9.494], [9.567, 6.902, 5.655], [7.908, 2.098, 10.694], [8.101, 0.515, 10.965], [7.853, 6.285, 11.271], [9.976, 4.324, 5.623], [4.895, 9.647, 8.343], [7.15, 6.618, 8.256], [6.222, 2.207, 5.462], [2.532, 6.306, 14.917], [1.604, 4.305, 10.251], [7.487, 4.775, 5.19], [0.604, 3.731, 7.747], [3.409, 4.463, 6.182], [5.507, 8.925, 7.025], [6.265, 3.812, 5.748], [6.386, 7.047, 13.745], [6.249, 2.451, 13.04], [0.049, 7.833, 8.044], [7.741, 4.662, 11.428], [2.859, 7.511, 6.643], [9.184, 6.879, 11.999], [9.984, 9.557, 6.044], [9.631, 0.043, 10.67], [9.77, 0.587, 6.536], [8.906, 3.947, 22.583], [1.913, 9.198, 22.59], [7.156, 10.612, 23.068], [3.656, 1.552, 24.597], [0.114, 5.079, 20.912], [3.752, 2.408, 18.148], [1.913, 3.795, 20.402], [5.408, 2.699, 24.171], [1.748, 2.53, 18.705], [7.172, 5.186, 20.948], [3.662, 9.244, 24.548], [8.98, 9.003, 20.449], [3.249, 1.056, 16.67], [1.909, 6.476, 22.78], [7.159, 6.803, 24.592], [0.327, 7.876, 20.329], [7.158, 5.362, 23.066], [1.909, 3.949, 22.585], [0.253, 2.549, 20.706], [5.411, 3.945, 22.584], [3.657, 10.611, 23.071], [5.696, 2.333, 18.732], [8.908, 9.196, 22.586], [0.24, 1.105, 19.169], [0.159, 6.803, 24.594], [5.406, 1.225, 22.782], [7.158, 1.554, 24.592], [7.225, 2.553, 20.758], [10.434, 6.277, 19.181], [9.07, 10.307, 19.004], [8.907, 2.7, 24.168], [3.659, 3.994, 24.542], [0.152, 1.1, 16.992], [1.91, 7.948, 24.172], [1.908, 1.226, 22.782], [0.157, 1.554, 24.595], [3.66, 6.801, 24.593], [3.658, 4.311, 17.669], [1.696, 3.074, 15.678], [3.711, 5.1, 20.844], [0.158, 10.613, 23.07], [3.658, 5.362, 23.066], [7.353, 1.128, 19.093], [4.603, 9.985, 18.723], [5.52, 3.624, 20.461], [3.894, 6.138, 18.99], [8.755, 5.082, 19.131], [0.207, 10.365, 20.939], [3.699, 2.691, 20.234], [5.409, 7.948, 24.168], [1.908, 2.699, 24.17], [0.157, 9.244, 24.546], [5.204, 9.064, 20.347], [3.646, 10.253, 21.052], [7.038, 10.288, 20.67], [8.908, 1.223, 22.78], [2.002, 9.127, 20.515], [5.406, 9.197, 22.583], [3.331, 9.295, 17.291], [5.107, 9.009, 16.292], [5.409, 6.474, 22.778], [8.989, 2.299, 18.907], [7.156, 9.245, 24.542], [1.784, 10.08, 18.779], [7.158, 3.996, 24.544], [5.757, 5.073, 19.028], [0.155, 3.996, 24.541], [0.158, 5.364, 23.067], [8.909, 7.948, 24.171], [8.909, 6.475, 22.78], [7.14, 7.711, 20.775], [8.98, 3.604, 20.51], [0.788, 0.796, 14.305], [1.758, 9.651, 15.998], [6.758, 9.642, 15.843], [-0.041, 9.218, 14.908], [6.621, 0.633, 14.831], [3.5, 7.764, 20.29], [1.481, 3.584, 12.221], [10.391, 6.324, 17.107], [8.734, 7.541, 19.038], [6.594, 8.562, 14.229], [6.924, 10.628, 17.38], [8.476, 8.976, 15.962], [7.177, 6.422, 19.41], [9.906, 7.031, 14.621], [1.779, 5.384, 19.0], [7.537, 6.308, 17.326], [3.02, 7.326, 17.599], [1.883, 5.226, 16.523], [5.642, 7.444, 18.907], [8.734, 6.038, 15.978], [4.984, 3.618, 11.836], [1.495, 1.293, 15.858], [5.016, 10.613, 12.764], [3.434, 4.772, 12.86], [0.738, 8.287, 12.948], [9.044, 4.379, 15.876]]}, "notes_on_the_results": {"known_limit": "Where our DFT code holds a lanthanide's 4f shell in the core, it uses pslibrary's PAW files with an added f projector. That projector was set by agreement with VASP, so a repeat in VASP isn't wholly independent. "}, "run_times": ["melt and quench of 2 cells with the learned potential PET-MAD, 64 runs (170 atoms): 2,054 to 5,430 s each on 4 vCPUs (AMD EPYC, Intel Xeon).", "r²SCAN relaxation in our DFT code, 128 runs (170 atoms): 115 to 960 s each on 16 vCPUs (AMD EPYC, Intel Xeon).", "HSE06 single point in our DFT code, 4 runs (170 atoms): 704 to 1,156 s each on 16 vCPUs (AMD EPYC, Intel Xeon)."]}